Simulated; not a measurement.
{"property": "hyperfine couplings of a paramagnetic defect, as ESR and ENDOR would see them", "host": "4H-SiC", "formula": "SiC", "defect": "Fe on a site of Si", "symbol": "Fe_Si", "charge": 0, "spin_S": "2", "lies_on": "the hexagonal site of Si", "method": "Every coupling is calculated by DFT, and not measured, in the plane-wave PAW program VASP 6.6.1 (a patched build), with the tensors as in Szász, Hornos, Marsman and Gali (Phys. Rev. B 88, 075202). Each is under its method's name: the screened hybrid HSE06; DD-PBE0, an unscreened hybrid with a share of 1/ε∞ = 0.151 of exact exchange (with ε∞ from r²SCAN in our DFT code); the meta-GGA r²SCAN; or the GGA PBEsol. With less exact exchange a trapped carrier tends to spread further. The cell has 160 sites, on r²SCAN's lattice from our DFT code, with the Γ point alone, a cutoff of 400 eV and the PAW files C, Fe_pv and Si_GW. The starting structure and the spin came from an earlier search over sites, shapes and spins, in r²SCAN and HSE06 in our DFT code. HSE06 relaxed it at that spin, aiming at forces under 0.05 eV/Å. Each method was then made self-consistent at that one structure and spin, from HSE06's orbitals. To show the one k-point's error, which is probably smaller in the hybrids, PBEsol was also run on a 2×2×2 Monkhorst–Pack mesh. The contact term includes VASP's perturbative term for the core's polarisation at C and Fe, which VASP finds with a GGA's potential in every method. It leaves out the frozen core's polarisation at Si. No zero-field splitting is given, since this method can't give one for spins on heavier atoms or on separate anions. The calculation is scalar-relativistic, with no spin–orbit coupling, and so has no g shift and no orbital term. It has no vibrations either. Nuclear spins, moments and abundances are from EasySpin's table, after Stone (IAEA INDC(NDS)-0658 and 0650).", "lab_check": "For transition-metal guests' own nuclei, the method missed its check against 28 measured couplings: HSE06's median error in a coupling's size was 39%, with 8 within 30%. DD-PBE0's was 39%, r²SCAN's 51% and PBEsol's 48%. Even the 16 d³ and d⁵ ions of V to Fe, which have little orbital moment, were all too small in size in HSE06, by 30 to 57%. The 5 d⁷ and d⁸ ions of Co, Ni and Cu, whose orbital term is left out, were all too large, by 15 to 216%. For nuclei other than transition-metal guests' own, the method passed its check against 73 measured couplings of 45 centres: HSE06's median error in a coupling's size was 7%, with 65 within 30%. DD-PBE0's was 7%, r²SCAN's 10% and PBEsol's 19%. HSE06's median error in 16 measured quadrupole couplings' sizes was 8%, and 58 of 71 centres had the point group of their source's model. Signs weren't checked, and many of the measured values were read from abstracts or from others' tables. Another 8 measured centres have no finished calculation.", "known_error": "In tests in HSE06 on a few centres, the largest coupling of the atom with the most spin changed by up to 7% in a cell twice as large (5 centres, in SiC, AlN, Si₃N₄ and HfO₂), by up to 3% with a higher cutoff and finer grids (9 centres), and by under 1% when relaxed further (10). In the first two of those tests, weaker couplings changed by up to 11% and 6%. All of those were at the Γ point. For five more centres in smaller cells of InGaZnO₄, In₂O₃ and ZnO, three of them at a mean-value point, the higher cutoff and finer grids changed none by over 4%. In narrower gaps the spin reaches further, and the errors are larger: for Se⁺ in Si, in PBEsol, 512 sites on a mesh changed the nearest Si's coupling by about 20%, and a weaker one by over a factor of two. Each PAW file was tested on a few small radicals or free ions, against all-electron X2C in PySCF in the same functional, with the coupling's operator by our own code. Each isotope below has VASP's error in a for the worst test with s-like spin, and for the worst with pure p or d spin, whose a comes from polarisation alone, where there was such a test. Those errors are percentages of the all-electron HSE06 value, and a positive one lies on the side away from zero. With p or d spin, much of r²SCAN's and PBEsol's difference from HSE06 in a is this error in the core's treatment, so b and the atoms' spins compare the functionals more fairly. The field gradients weren't tested in that way. Quadrupole couplings of B, Zn, Ga, Ge and In may be somewhat off. Searching 47 defects again, with three times the random moves, found a state that was over 0.1 eV lower at 5 of their 154 stable charges (3%), all in oxides.", "definitions": "Couplings are for H = S·A·I, with the state's whole spin S, and include the sign of the isotope's magnetic moment. The isotropic part a is the contact term. The axial part b is half of the dipolar principal value of largest size, so an axial tensor has a + 2b along its axis and a − b across it. At g = 2, 28.0 MHz splits a line by 1 mT. Vzz is the electric field gradient's principal value of largest size, and η is |Vxx − Vyy|/|Vzz|. In the methods other than HSE06, b and Vzz are from the principal values whose axes lie nearest to HSE06's. An atom's spin is the net spin, in electrons, of all the space that is nearer to it than to any other atom, so a vacancy's is shared among its neighbours. The parts by angular momentum are those within its PAW sphere, which misses much of a diffuse orbital and can take in some of a neighbour's. Places are in Å from the defect's middle. They and the axes are in the Cartesian frame of the primitive cell below. A small v is a vacancy.", "notes": ["Spin lies in the d shell of Fe. Except in high-spin d⁵ and octahedral d³, the missing orbital term can change its couplings by up to a factor of three, or even their sign."], "structure_in_HSE06": {"in_words": "One Fe lies on a 4-fold site of Si, with 4 C at 1.98 Å.", "atoms_as_element_x_y_z_spin": ["Fe 0.00 0.00 0.00 3.65", "C -1.63 0.89 -0.68 -0.09", "C -0.03 -1.86 -0.69 -0.09", "C 1.62 0.92 -0.67 0.15", "C 0.00 0.00 1.98 0.15"]}, "spin_on_all_atoms_by_element": {"HSE06": {"C": 0.12, "Fe": 3.65, "Si": 0.23}, "DD-PBE0": {"C": 0.29, "Fe": 3.44, "Si": 0.26}, "r²SCAN": {"C": 0.36, "Fe": 3.37, "Si": 0.27}, "PBEsol": {"C": 0.59, "Fe": 3.07, "Si": 0.34}, "PBEsol on the mesh": {"C": 0.59, "Fe": 3.07, "Si": 0.34}}, "isotopes": {"⁵⁷Fe": {"I": "1/2", "γ/2π_MHz/T": 1.379, "natural_abundance_percent": 2.119, "tests_on_radicals": {"with pure d spin": {"all_electron_a_in_HSE06_MHz": -40.0, "VASP's_error_percent": {"HSE06": -3, "r²SCAN": 23, "PBEsol": 2}}}}, "¹³C": {"I": "1/2", "γ/2π_MHz/T": 10.708, "natural_abundance_percent": 1.07, "tests_on_radicals": {"with s-like spin": {"all_electron_a_in_HSE06_MHz": 288, "VASP's_error_percent": {"HSE06": 1, "r²SCAN": 9, "PBEsol": 5}}, "with pure p spin": {"all_electron_a_in_HSE06_MHz": 83.2, "VASP's_error_percent": {"HSE06": 5, "r²SCAN": 40, "PBEsol": 19}}, "VASP's_error_in_b_in_HSE06_percent": 3}}, "²⁹Si": {"I": "1/2", "γ/2π_MHz/T": -8.465, "natural_abundance_percent": 4.6832, "tests_on_radicals": {"with s-like spin": {"all_electron_a_in_HSE06_MHz": -416, "VASP's_error_percent": {"HSE06": 1, "r²SCAN": -5, "PBEsol": 2}}, "with pure p spin": {"all_electron_a_in_HSE06_MHz": -145, "VASP's_error_percent": {"HSE06": 3, "r²SCAN": -15, "PBEsol": 8}}, "VASP's_error_in_b_in_HSE06_percent": -1}}}, "about_the_shells": "No symmetry was imposed on the runs. The approximate point group has those of the crystal's operations that keep the nearby atoms within 0.07 Å (0.2 Å in a flexible network, if its bonds match), and the main spins and their couplings within 15%, in HSE06 or on a mesh if one was run. Spins and tensors are averaged over it, since the supercell and its k-point often have less symmetry than the defect. Where they split like nuclei by more than that, the group found is too low. A shell is the nuclei of one element that lie about as far from the defect's middle and whose principal values match within about 5% of the largest, by symmetry or by chance. Its values are their mean, and its place, neighbours and axis are those of one of them. Only the defect's own atoms, those with the most spin and the most strongly coupled are given, and none that lies nearly as close to the defect's image in the next cell. The values are for one frozen structure, whose spin can be gathered on fewer atoms than ESR finds. A real centre that hops or tunnels between like distortions shows their average, and one on another of the host's sites may differ.", "approximate_point_group": "Cs", "shells": [{"nucleus": "⁵⁷Fe", "count": 1, "role": "the defect's own and the one with the most spin in HSE06", "place_Å": "0.00 0.00 0.00", "neighbours": "4 C at 1.98 Å", "spin_on_each_atom": {"HSE06": 3.647, "DD-PBE0": 3.445, "r²SCAN": 3.374, "PBEsol": 3.071, "PBEsol on the mesh": 3.07}, "spin_in_its_sphere_in_HSE06": {"s": 0.024, "p": 0.091, "d": 3.407}, "isotropic_a_MHz": {"HSE06": -9.86, "DD-PBE0": -9.17, "r²SCAN": -5.35, "PBEsol": -7.59, "PBEsol on the mesh": -7.59}, "core's_part_of_a_in_HSE06_MHz": -29.1, "axial_b_MHz": {"HSE06": -2.02, "DD-PBE0": -2.13, "r²SCAN": -2.1, "PBEsol": -2.22, "PBEsol on the mesh": -1.93}, "principal_values_in_HSE06_MHz": [-13.9, -9.51, -6.16]}, {"nucleus": "¹³C", "count": 1, "place_Å": "0.00 0.00 1.98", "from_the_nearest_atom_with_the_most_spin_Å": 1.98, "neighbours": "3 Si at 1.86 Å and 1 Fe at 1.98 Å", "spin_on_each_atom": {"HSE06": 0.15, "DD-PBE0": 0.165, "r²SCAN": 0.173, "PBEsol": 0.186, "PBEsol on the mesh": 0.181}, "spin_in_its_sphere_in_HSE06": {"s": 0.006, "p": 0.063}, "isotropic_a_MHz": {"HSE06": 7.84, "DD-PBE0": 7.21, "r²SCAN": 10.1, "PBEsol": 5.58, "PBEsol on the mesh": 6.02}, "core's_part_of_a_in_HSE06_MHz": -3.33, "axial_b_MHz": {"HSE06": 3.81, "DD-PBE0": 3.84, "r²SCAN": 4.0, "PBEsol": 3.44, "PBEsol on the mesh": 3.4}, "principal_values_in_HSE06_MHz": [15.5, 4.82, 3.23], "axis_of_b_in_HSE06": "-0.01 -0.01 1.00"}, {"nucleus": "¹³C", "count": 1, "place_Å": "1.62 0.92 -0.67", "from_the_nearest_atom_with_the_most_spin_Å": 1.98, "neighbours": "3 Si at 1.85 to 1.86 Å and 1 Fe at 1.98 Å", "spin_on_each_atom": {"HSE06": 0.154, "DD-PBE0": 0.168, "r²SCAN": 0.174, "PBEsol": 0.184, "PBEsol on the mesh": 0.172}, "spin_in_its_sphere_in_HSE06": {"s": 0.006, "p": 0.067}, "isotropic_a_MHz": {"HSE06": 7.14, "DD-PBE0": 6.31, "r²SCAN": 9.03, "PBEsol": 4.3, "PBEsol on the mesh": 3.96}, "core's_part_of_a_in_HSE06_MHz": -3.59, "axial_b_MHz": {"HSE06": 4.12, "DD-PBE0": 4.19, "r²SCAN": 4.34, "PBEsol": 3.85, "PBEsol on the mesh": 3.6}, "principal_values_in_HSE06_MHz": [15.4, 3.81, 2.22], "axis_of_b_in_HSE06": "0.82 0.47 -0.33"}, {"nucleus": "¹³C", "count": 2, "place_Å": "-1.63 0.89 -0.68", "from_the_nearest_atom_with_the_most_spin_Å": 1.98, "neighbours": "3 Si at 1.87 to 1.90 Å and 1 Fe at 1.98 Å", "spin_on_each_atom": {"HSE06": -0.089, "DD-PBE0": -0.042, "r²SCAN": -0.025, "PBEsol": 0.031, "PBEsol on the mesh": 0.039}, "spin_in_its_sphere_in_HSE06": {"s": -0.005, "p": -0.067}, "isotropic_a_MHz": {"HSE06": -4.78, "DD-PBE0": -3.88, "r²SCAN": -2.99, "PBEsol": -3.08, "PBEsol on the mesh": -2.7}, "core's_part_of_a_in_HSE06_MHz": 3.18, "axial_b_MHz": {"HSE06": -3.21, "DD-PBE0": -2.52, "r²SCAN": -2.33, "PBEsol": -1.7, "PBEsol on the mesh": -1.46}, "principal_values_in_HSE06_MHz": [-11.2, -2.4, -0.74], "axis_of_b_in_HSE06": "-0.56 0.83 -0.05"}, {"nucleus": "²⁹Si", "count": 4, "place_Å": "-1.57 -2.68 0.00", "from_the_nearest_atom_with_the_most_spin_Å": 3.1, "neighbours": "4 C at 1.87 to 1.89 Å", "spin_on_each_atom": {"HSE06": 0.02, "DD-PBE0": 0.022, "r²SCAN": 0.023, "PBEsol": 0.027, "PBEsol on the mesh": 0.026}, "spin_in_its_sphere_in_HSE06": {"s": 0.004, "p": 0.008, "d": 0.002}, "isotropic_a_MHz": {"HSE06": -8.29, "DD-PBE0": -8.29, "r²SCAN": -8.74, "PBEsol": -8.93, "PBEsol on the mesh": -8.24}, "axial_b_MHz": {"HSE06": -0.82, "DD-PBE0": -0.85, "r²SCAN": -0.84, "PBEsol": -0.91, "PBEsol on the mesh": -0.94}, "principal_values_in_HSE06_MHz": [-9.94, -7.67, -7.26], "axis_of_b_in_HSE06": "0.75 0.60 -0.26"}, {"nucleus": "²⁹Si", "count": 2, "place_Å": "-1.53 2.66 0.01", "from_the_nearest_atom_with_the_most_spin_Å": 3.07, "neighbours": "4 C at 1.88 to 1.90 Å", "spin_on_each_atom": {"HSE06": 0.006, "DD-PBE0": 0.008, "r²SCAN": 0.01, "PBEsol": 0.012, "PBEsol on the mesh": 0.014}, "spin_in_its_sphere_in_HSE06": {"s": 0.004, "p": 0.003, "d": -0.003}, "isotropic_a_MHz": {"HSE06": -8.22, "DD-PBE0": -7.83, "r²SCAN": -8.22, "PBEsol": -7.71, "PBEsol on the mesh": -6.42}, "axial_b_MHz": {"HSE06": -0.36, "DD-PBE0": -0.46, "r²SCAN": -0.51, "PBEsol": -0.66, "PBEsol on the mesh": -0.75}, "principal_values_in_HSE06_MHz": [-8.94, -8.12, -7.62], "axis_of_b_in_HSE06": "-0.29 0.94 0.17"}, {"nucleus": "²⁹Si", "count": 1, "place_Å": "1.55 0.89 -2.53", "from_the_nearest_atom_with_the_most_spin_Å": 3.09, "neighbours": "4 C at 1.86 to 1.89 Å", "spin_on_each_atom": {"HSE06": 0.021, "DD-PBE0": 0.024, "r²SCAN": 0.023, "PBEsol": 0.029, "PBEsol on the mesh": 0.029}, "spin_in_its_sphere_in_HSE06": {"s": 0.003, "p": 0.005, "d": 0.006}, "isotropic_a_MHz": {"HSE06": -5.98, "DD-PBE0": -6.56, "r²SCAN": -6.84, "PBEsol": -8.1, "PBEsol on the mesh": -7.55}, "axial_b_MHz": {"HSE06": -0.81, "DD-PBE0": -0.84, "r²SCAN": -0.83, "PBEsol": -0.92, "PBEsol on the mesh": -0.91}, "principal_values_in_HSE06_MHz": [-7.6, -5.33, -5.02], "axis_of_b_in_HSE06": "-0.15 -0.08 0.99"}, {"nucleus": "²⁹Si", "count": 1, "place_Å": "1.54 0.89 2.53", "from_the_nearest_atom_with_the_most_spin_Å": 3.09, "neighbours": "4 C at 1.86 to 1.89 Å", "spin_on_each_atom": {"HSE06": 0.021, "DD-PBE0": 0.023, "r²SCAN": 0.023, "PBEsol": 0.028, "PBEsol on the mesh": 0.028}, "spin_in_its_sphere_in_HSE06": {"s": 0.002, "p": 0.007, "d": 0.005}, "isotropic_a_MHz": {"HSE06": -3.51, "DD-PBE0": -3.83, "r²SCAN": -4.12, "PBEsol": -4.76, "PBEsol on the mesh": -4.78}, "axial_b_MHz": {"HSE06": -0.88, "DD-PBE0": -0.93, "r²SCAN": -0.93, "PBEsol": -1.05, "PBEsol on the mesh": -1.02}, "principal_values_in_HSE06_MHz": [-5.26, -2.9, -2.37], "axis_of_b_in_HSE06": "0.78 0.45 0.43"}], "agreement_between_methods": {"about": "Each is against HSE06. The overlap is 1 − Σ|s − s′|/Σ(|s| + |s′|) over all atoms, and is 1 where their spins are the same. The counts and the mean are over the shells above that have a principal value of 5 MHz or more in HSE06, and the mean is of the changes' sizes, in the principal value whose axis lies nearest to that of HSE06's largest.", "DD-PBE0": {"overlap_of_the_atoms'_spins": 0.95, "shells_with_the_same_sign_of_a": "8 of 8", "same_strongest_shell": true, "mean_change_in_the_largest_principal_value_percent": 6}, "r²SCAN": {"overlap_of_the_atoms'_spins": 0.94, "shells_with_the_same_sign_of_a": "8 of 8", "same_strongest_shell": true, "mean_change_in_the_largest_principal_value_percent": 16}, "PBEsol": {"overlap_of_the_atoms'_spins": 0.87, "shells_with_the_same_sign_of_a": "8 of 8", "same_strongest_shell": true, "mean_change_in_the_largest_principal_value_percent": 21}}, "host_crystal": {"space_group": "P6_3mc", "primitive_cell_Å": ["3.0779 0.0000 0.0000", "-1.5390 2.6655 0.0000", "0.0000 0.0000 10.0772"], "supercell_matrix": [[0, 4, 0], [2, -1, -1], [-5, -2, 0]], "nearest_image_Å": 12.3}, "run_times": ["a rough start in PBEsol or PBEsol+U, an HSE06 relaxation, and the couplings in HSE06 and then in the three other methods, and in PBEsol on a mesh, in VASP (160 atoms): 5,247 s on 16 vCPUs (AMD EPYC)."]}